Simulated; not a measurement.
{"formula": "SrAgAu4", "space_group": "F-43m", "property": "optical response and colour of a metal", "method": {"name": "r²SCAN", "program": "dft", "known_error": "In our tests on 21 metals, its reflectance near 633 nm missed the measured one by 4 percentage points in the median, but by 19 to 28 in copper, TiN and AuAl₂, and in an earlier test by 38 in VN."}, "notes": ["The spectrum is that of independent particles, without local fields or spin–orbit coupling. The free electrons' damping isn't calculated, but taken as 0.1 eV. The transitions between bands are smeared by 0.1 eV, and their lifetimes, which would smooth peaks and dips, are left out.", "A reflectance is a flat surface's at normal incidence, and the colour is that of its mirror reflection in daylight. They and ε are means over polarisations. The film is free-standing and has that mean ε, and the sunlight is AM1.5G. The sphere is far smaller than the wavelength, and a value for a range is a mean over photon energy. The dip is the lowest clear local minimum from 390 to 750 nm, and its place is only rough.", "r²SCAN puts the filled d bands of Au too high, so any transitions from them begin too low, in a true metal by some tenths of an eV.", "The lowest plasmon is taken as the first energy at which ε₁ rises through zero with an ε₂ under 2, or under 5 if that zero is sharp."], "values": {"unscreened_plasma_energy_of_free_electrons_eV": 4.68, "lowest_plasmon_eV": null, "interband_onset_eV": null, "reflectance_percent": {"450 nm": 58, "550 nm": 53, "633 nm": 66, "650 nm": 68}, "permittivity_at_633_nm": {"ε1": -9.3, "ε2": 11}, "dip_in_reflectance": {"wavelength_nm": 500, "reflectance_percent": 51}, "interband_ε2": {"0.5 eV": 51, "0.75 eV": 28, "1 eV": 31, "1.25 eV": 38, "1.5 eV": 29, "2 eV": 10, "3 eV": 7.2, "5 eV": 3.6}, "plasmonic_quality_−ε1/ε2_at_633_nm": 0.86, "colour_CIELAB": {"L*": 79, "a*": 9, "b*": 0, "C*": 9}, "sunlight_absorbed_by_an_opaque_piece_percent": 35, "daylight_through_a_10_nm_film_percent": 37, "absorption_of_a_small_sphere_in_water_um2_per_um3": {"400 to 700 nm": 25, "700 to 1350 nm": 4.1}, "mean_interband_ε2_from_800_to_2500_nm": 34}, "structure": {"cell": {"a": 7.907}, "sites": [["Sr", "4a", 0, 0, 0], ["Ag", "4c", 0.25, 0.25, 0.25], ["Au", "16e", 0.6244, 0.6244, 0.6244]], "relaxed_in": "r²SCAN", "starting_structure": "a calculated one from the Alexandria database"}, "ground_state": {"method": "r²SCAN", "program": "dft", "energy_above_hull_meV_per_atom": 21, "magnetic_order": "none"}, "notes_on_the_results": {"notes": ["The mean ε₁ first rises through zero at 3.63 eV, but with an ε₂ of 6.0 that is too damped to count as a plasmon. The mean ε has no plasmon up to 23 eV.", "Up to 8 eV, the mean ε₂ of the transitions between bands has local peaks of 41 at 1.3 eV and 7.1 at 4.0 eV. It is already over 1 at 0.3 eV, the lowest energy that is looked at, so no onset is given.", "Between 0.5 and 5 eV, a small sphere of it in water absorbs with its most prominent peak at 4.84 eV, where its cross-section for each volume is 99 μm² per μm³ and ε is −1.3 + 4.0i. The sphere's plasmon needs ε₁ near −3.5 and a small ε₂."]}, "run_times": {"this_property": ["r²SCAN single point with independent-particle optics (6 atoms, 8×8×8 k-mesh, 94 bands, k·p interpolation between the k-points): 39 s on 4 vCPUs (AMD EPYC)."]}}